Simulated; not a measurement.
{"formula": "Mg4RhPdGe2", "space_group": "P-6m2", "property": "plasma frequency and Fermi velocity", "method": {"name": "r²SCAN", "program": "The DFT code and BoltzTraP2 26.3.1", "known_error": "In our tests on 28 metals, its plasma frequencies missed the measured ones by 13% in the median and were mostly too high, most of all in the magnets Fe and FeSn, at 1.7 and 2.6 times the measured."}, "notes": ["BoltzTraP2 interpolated the bands from 288 irreducible k-points. The sums over the Fermi surface are at 300 K, without spin–orbit coupling. The plasma frequency is Drude's, unscreened. All electrons are taken to have one mean free path λ, which isn't calculated. Correlations that make electrons heavier are left out."], "values": {"plasma_frequency_eV": 4.77, "rms_fermi_velocity_1e5_m_per_s": 9.46, "resistivity_times_mean_free_path_1e-16_ohm_m2": 20.7, "lowest_plasma_frequency_eV": 0.89, "highest_plasma_frequency_eV": 5.81, "resistivity_times_mean_free_path_along_best_axis_1e-16_ohm_m2": 14.0, "resistivity_times_mean_free_path_along_worst_axis_1e-16_ohm_m2": 503}, "structure": {"cell": {"a": 4.323, "c": 8.66}, "sites": [["Mg", "2g", 0, 0, 0.3313], ["Mg", "2h", "1/3", "2/3", 0.1622], ["Rh", "1a", 0, 0, 0], ["Pd", "1d", "1/3", "2/3", 0.5], ["Ge", "1e", "2/3", "1/3", 0], ["Ge", "1f", "2/3", "1/3", 0.5]], "relaxed_in": "r²SCAN", "starting_structure": "a calculated one from the Open Quantum Materials Database"}, "ground_state": {"method": "r²SCAN", "program": "dft", "energy_above_hull_meV_per_atom": 46, "magnetic_order": "none"}, "notes_on_the_results": {"notes": ["The plasma frequency is 5.81 eV in the ab plane and 0.89 along c, with a root mean square of 4.77. On their own k-mesh, these sums have 0.17 states per eV and atom at the Fermi level.", "The resistivity times λ is 14.0 × 10⁻¹⁶ Ω m² in the ab plane and 503 along c, with a harmonic mean of 20.7."]}, "run_times": {"this_property": ["r²SCAN single point with band energies, 2 runs (8 atoms, 405 k-points): 21 s (bands at 64 k-points) and 28 s (bands at 135 k-points) on 4 vCPUs (AMD EPYC).", "r²SCAN single point with band energies, 3 runs (8 atoms, 405 k-points): from 10 s (bands at 288 k-points) to 15 s (bands at 320 k-points) on 16 vCPUs (AMD EPYC), summing to 39 s.", "BoltzTraP2, band interpolation and Boltzmann transport, 3 runs (8 atoms): from 7 s (5 bands, 64 irreducible k-points) to 11 s (6 bands, 288 irreducible k-points) on 4 vCPUs (AMD EPYC), summing to 27 s.", "Together these used 15 vCPU-minutes."]}}